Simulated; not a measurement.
{"formula": "MnPSe3", "space_group": "R-3", "property": "formation and cohesive energy", "units": {"formation energy": "eV per atom", "cohesive energy": "eV per atom"}, "notes": ["These energies are for 0 K, without zero-point motion, and without spin–orbit coupling unless their method names it.", "The starting structure is a calculated one from the Materials Project, with 10 atoms in the primitive cell.", "The ground states with a U are in PBE+U (U = 3.9 eV on Mn).", "Each ground state has the lowest of a few collinear magnetic orders, which needn't be the real crystal's.", "A method without structure_from relaxed the crystal itself. Its time sums all of its runs on this crystal, with any search of magnetic orders. A method with structure_from starts from that ground state, whose runs its time leaves out, and so does one with relaxed_again_from, which then relaxes the crystal by its own method. Runs on elements and free atoms, which many crystals share, are mostly left out too. Machines differ, so like runs' times can differ severalfold. K-points are counted before symmetry."], "caution": "Some of these results are doubtful; see the notes after them.", "calculated": {"the local density approximation": [{"method": "LDA", "program": "our DFT code", "notes": ["The ground state's runs didn't search the filling of the open d or f shell, so a state of lower energy, perhaps with a gap, may have been missed.", "Its PAW files were made for PBE, and in tests two programs' LDA formation energies typically differed by 0.01 eV per atom, and by 0.02 in oxides."], "values": {"formation energy": -0.165}, "magnetic_order": "antiferromagnetic", "vCPU_hours": 8.3, "longest_run": "Our DFT code, LDA single point with band energies (40 atoms, 128 k-points, bands at 196 k-points, spin-polarised): 4.6 min on 16 vCPUs (Intel Xeon)", "notes_on_the_results": {"notes": ["Its relaxed structure has space group P-1.", "Its formation energy is from α-Mn (space group I-43m), black P (space group Cmce; measured enthalpies usually start from red P or else from white P, which lies higher) and trigonal Se (space group P3_121)."]}}], "GGAs": [{"method": "BLYP", "program": "our DFT code", "caution": "Some of these results are doubtful; see the notes after them.", "values": {"formation energy": -0.267}, "magnetic_order": "antiferromagnetic", "vCPU_hours": 1.7, "longest_run": "Our DFT code, BLYP relaxation (10 atoms, 196 k-points, spin-polarised, 28 steps): 1.9 min on 16 vCPUs (AMD EPYC)"}, {"method": "PBE", "program": "VASP 6.6.1", "values": {"formation energy": -0.272}, "magnetic_order": "antiferromagnetic"}, {"method": "PBE", "program": "our DFT code", "values": {"formation energy": -0.274}, "magnetic_order": "antiferromagnetic", "vCPU_hours": 1.2, "longest_run": "Our DFT code, PBE relaxation (10 atoms, 196 k-points, spin-polarised, 9 steps): 33 s on 16 vCPUs (AMD EPYC)"}, {"method": "PBEsol", "program": "our DFT code", "values": {"formation energy": -0.206}, "magnetic_order": "antiferromagnetic, undecided", "vCPU_hours": 1.3, "longest_run": "Our DFT code, PBEsol single point (20 atoms, 100 k-points, spin-polarised, light settings): 42 s on 16 vCPUs (AMD EPYC)"}, {"method": "PBEsol", "program": "VASP 6.6.1", "values": {"formation energy": -0.202}, "magnetic_order": "antiferromagnetic, undecided"}, {"method": "revPBE", "program": "our DFT code", "caution": "Some of these results are doubtful; see the notes after them.", "values": {"formation energy": -0.289}, "magnetic_order": "antiferromagnetic", "vCPU_hours": 0.91, "longest_run": "Our DFT code, revPBE relaxation (10 atoms, 196 k-points, spin-polarised, 15 steps): 50 s on 16 vCPUs (Intel Xeon)"}, {"method": "RPBE", "program": "our DFT code", "caution": "Some of these results are doubtful; see the notes after them.", "values": {"formation energy": -0.293}, "magnetic_order": "antiferromagnetic", "vCPU_hours": 1.1, "longest_run": "Our DFT code, RPBE single point (20 atoms, 100 k-points, spin-polarised, light settings): 30 s on 16 vCPUs (AMD EPYC)"}], "GGAs with dispersion forces": [{"method": "BEEF-vdW", "program": "VASP 6.6.1", "values": {"formation energy": -0.332}, "magnetic_order": "antiferromagnetic"}, {"method": "optB86b-vdW", "program": "VASP 6.6.1", "values": {"formation energy": -0.243}, "magnetic_order": "antiferromagnetic"}, {"method": "optB88-vdW", "program": "VASP 6.6.1", "values": {"formation energy": -0.255}, "magnetic_order": "antiferromagnetic"}, {"method": "PBE+D3", "program": "our DFT code", "caution": "Some of these results are doubtful; see the notes after them.", "values": {"formation energy": -0.295}, "magnetic_order": "antiferromagnetic, undecided", "vCPU_hours": 1.3, "longest_run": "Our DFT code, PBE+D3 relaxation (10 atoms, 196 k-points, spin-polarised, 9 steps): 52 s on 16 vCPUs (AMD EPYC)"}, {"method": "rev-vdW-DF2", "program": "VASP 6.6.1", "values": {"formation energy": -0.237}, "magnetic_order": "antiferromagnetic"}, {"method": "revPBE+D3", "program": "our DFT code", "caution": "Some of these results are doubtful; see the notes after them.", "values": {"formation energy": -0.35}, "magnetic_order": "antiferromagnetic, undecided", "vCPU_hours": 1.6, "longest_run": "Our DFT code, revPBE+D3 relaxation (10 atoms, 80 k-points, spin-polarised, 7 steps): 46 s on 16 vCPUs (AMD EPYC)"}, {"method": "rVV10", "program": "VASP 6.6.1", "values": {"formation energy": -0.198}, "magnetic_order": "antiferromagnetic"}, {"method": "vdW-DF-cx", "program": "VASP 6.6.1", "values": {"formation energy": -0.234}, "magnetic_order": "antiferromagnetic", "notes_on_the_results": {"notes": ["Its formation energy is from antiferromagnetic fcc Mn (space group Fm-3m, not its usual form), black P (space group Cmce; measured enthalpies usually start from red P or else from white P, which lies higher) and trigonal Se (space group P3_121)."]}}, {"method": "vdW-DF2", "program": "VASP 6.6.1", "values": {"formation energy": -0.246}, "magnetic_order": "antiferromagnetic"}, {"method": "vdW-DF3-opt2", "program": "VASP 6.6.1", "values": {"formation energy": -0.227}, "magnetic_order": "antiferromagnetic", "notes_on_the_results": {"notes": ["Its formation energy is from antiferromagnetic fcc Mn (space group Fm-3m, not its usual form), black P (space group Cmce; measured enthalpies usually start from red P or else from white P, which lies higher) and trigonal Se (space group P3_121)."]}}], "meta-GGAs": [{"method": "LAK", "program": "VASP 6.6.1", "values": {"formation energy": -0.507}, "magnetic_order": "antiferromagnetic"}, {"method": "MS2", "program": "VASP 6.6.1", "values": {"formation energy": -0.379}, "magnetic_order": "antiferromagnetic", "notes_on_the_results": {"notes": ["Its formation energy is from antiferromagnetic distorted δ-Mn (space group I4/mmm, not its usual form), black P (space group Cmce; measured enthalpies usually start from red P or else from white P, which lies higher) and trigonal Se (space group P3_121)."]}}, {"method": "revTPSS", "program": "VASP 6.6.1", "notes": ["In our tests this functional took one or more elements, which it isn't run on, to energies that seem too low by over 0.1 eV per atom. A compound could do the same."], "caution": "Some of these results are doubtful; see the notes after them.", "values": {"formation energy": -0.303}, "magnetic_order": "antiferromagnetic"}, {"method": "r²SCAN", "program": "our DFT code", "values": {"formation energy": -0.513, "cohesive energy": 3.35}, "magnetic_order": "antiferromagnetic", "vCPU_hours": 0.72, "longest_run": "Our DFT code, r²SCAN relaxation (10 atoms, 81 k-points, spin-polarised, 8 steps): 19 s on 16 vCPUs (AMD EPYC)", "notes_on_the_results": {"notes": ["Its formation energy is from antiferromagnetic δ-Mn (space group Im-3m, lower in r²SCAN than its usual form), black P (space group Cmce; measured enthalpies usually start from red P or else from white P, which lies higher) and trigonal Se (space group P3_121)."]}}, {"method": "r²SCAN", "program": "VASP 6.6.1", "values": {"formation energy": -0.513, "cohesive energy": 3.36}, "magnetic_order": "antiferromagnetic", "notes_on_the_results": {"notes": ["Its formation energy is from antiferromagnetic δ-Mn (space group Im-3m, lower in r²SCAN than its usual form), black P (space group Cmce; measured enthalpies usually start from red P or else from white P, which lies higher) and trigonal Se (space group P3_121)."]}}, {"method": "r²SCAN", "program": "ABINIT 10.8.3", "values": {"formation energy": -0.51}, "magnetic_order": "antiferromagnetic", "notes_on_the_results": {"notes": ["Its formation energy is from antiferromagnetic δ-Mn (space group Im-3m, lower in r²SCAN than its usual form), black P (space group Cmce; measured enthalpies usually start from red P or else from white P, which lies higher) and trigonal Se (space group P3_121)."]}}, {"method": "r²SCAN+D3", "program": "our DFT code", "caution": "Some of these results are doubtful; see the notes after them.", "values": {"formation energy": -0.529}, "magnetic_order": "antiferromagnetic", "vCPU_hours": 0.77, "longest_run": "Our DFT code, r²SCAN+D3 single point (20 atoms, 32 k-points, spin-polarised, light settings): 24 s on 16 vCPUs (AMD EPYC)"}, {"method": "r²SCAN+D4", "program": "our DFT code", "values": {"formation energy": -0.521}, "magnetic_order": "antiferromagnetic", "vCPU_hours": 0.79, "longest_run": "Our DFT code, r²SCAN+D4 single point with band energies (10 atoms, 196 k-points, bands at 65 k-points, spin-polarised): 19 s on 16 vCPUs (AMD EPYC)"}, {"method": "r²SCAN+rVV10", "program": "our DFT code", "values": {"formation energy": -0.505, "cohesive energy": 3.53}, "magnetic_order": "antiferromagnetic", "vCPU_hours": 0.84, "longest_run": "Our DFT code, r²SCAN+rVV10 single point with band energies (10 atoms, 196 k-points, bands at 65 k-points, spin-polarised): 22 s on 16 vCPUs (AMD EPYC)", "notes_on_the_results": {"notes": ["Its formation energy is from antiferromagnetic δ-Mn (space group Im-3m, lower in r²SCAN+rVV10 than its usual form), black P (space group Cmce; measured enthalpies usually start from red P or else from white P, which lies higher) and trigonal Se (space group P3_121)."]}}, {"method": "SCAN", "program": "VASP 6.6.1", "values": {"formation energy": -0.451}, "magnetic_order": "antiferromagnetic"}], "functionals with a Hubbard U": [{"method": "PBE+U", "program": "our DFT code", "is_fitted_to_such_measurements": true, "notes": ["The reference energies of O₂, F₂, Cl₂ and each metal with a U, and most values of U, were fitted to measured formation enthalpies, which may have included this crystal's."], "values": {"formation energy": -0.455}, "magnetic_order": "antiferromagnetic", "vCPU_hours": 0.81, "longest_run": "Our DFT code, PBE+U relaxation (10 atoms, 50 k-points, spin-polarised, 10 steps): 40 s on 4 vCPUs (AMD EPYC)", "notes_on_the_results": {"notes": ["Its formation energy is from Mn's fitted energy, black P (space group Cmce; measured enthalpies usually start from red P or else from white P, which lies higher) and trigonal Se (space group P3_121)."]}}], "hybrid functionals": [{"method": "B3LYP", "program": "our DFT code", "caution": "Some of these results are doubtful; see the notes after them.", "values": {"formation energy": -0.541}, "magnetic_order": "antiferromagnetic", "vCPU_hours": 4.8, "longest_run": "Our DFT code, B3LYP relaxation (10 atoms, 25 k-points, spin-polarised, 22 steps): 4.8 min on 16 vCPUs (AMD EPYC)"}, {"method": "HSE06", "program": "our DFT code", "values": {"formation energy": -0.571}, "magnetic_order": "antiferromagnetic", "vCPU_hours": 3.0, "longest_run": "Our DFT code, HSE06 single point (10 atoms, 25 k-points, spin-polarised): 93 s on 16 vCPUs (AMD EPYC)"}, {"method": "HSEsol", "program": "our DFT code", "values": {"formation energy": -0.572}, "magnetic_order": "antiferromagnetic", "vCPU_hours": 7.2, "longest_run": "Our DFT code, HSEsol relaxation (10 atoms, 25 k-points, spin-polarised, 7 steps): 8.9 min on 16 vCPUs (AMD EPYC)"}, {"method": "PBE0", "program": "our DFT code", "values": {"formation energy": -0.579}, "magnetic_order": "antiferromagnetic", "vCPU_hours": 3.7, "longest_run": "Our DFT code, PBE0 single point (10 atoms, 25 k-points, spin-polarised): 2.4 min on 16 vCPUs (AMD EPYC)"}, {"method": "r²SCAN0", "program": "our DFT code", "values": {"formation energy": -0.659}, "magnetic_order": "antiferromagnetic", "vCPU_hours": 2.9, "longest_run": "Our DFT code, r²SCAN0 single point (10 atoms, 25 k-points, spin-polarised): 1.7 min on 16 vCPUs (AMD EPYC)"}, {"method": "r²SCANh", "program": "our DFT code", "values": {"formation energy": -0.585}, "magnetic_order": "antiferromagnetic", "vCPU_hours": 2.7, "longest_run": "Our DFT code, r²SCANh single point with band energies (10 atoms, 32 k-points, bands at 4 k-points, spin-polarised): 94 s on 16 vCPUs (Intel Xeon)"}]}, "without_a_value": [{"methods": ["AM05 in VASP"], "why": "It gave no result. The electrons did not reach self-consistency."}, {"methods": ["r²SCAN-L in VASP"], "why": "Our set-up doesn't run it."}, {"methods": ["OFR2 in VASP"], "why": "It gave no result. The electrons settled in another state when the bands were calculated."}], "notes_on_the_results": {"notes_on_several_methods": [{"methods": ["BLYP", "revPBE", "RPBE", "revTPSS", "B3LYP"], "note": "Its relaxation moved far from the starting structure, so its bonding may differ from the real crystal's."}, {"methods": ["BLYP", "PBE", "PBEsol", "revPBE", "RPBE", "BEEF-vdW"], "note": "Its formation energy is from α-Mn (space group I-43m, taken as ferrimagnetic, unlike the real metal), black P (space group Cmce; measured enthalpies usually start from red P or else from white P, which lies higher) and trigonal Se (space group P3_121)."}, {"methods": ["BLYP", "revPBE", "RPBE", "revTPSS", "B3LYP"], "note": "Its layers, chains or molecules are all but unbound in this functional, so its volume probably depends on where the relaxation stopped."}, {"methods": ["optB86b-vdW", "optB88-vdW", "PBE+D3", "rev-vdW-DF2", "revPBE+D3", "rVV10", "vdW-DF2", "revTPSS"], "note": "Its formation energy is from antiferromagnetic γ-Mn (space group I4/mmm, not its usual form), black P (space group Cmce; measured enthalpies usually start from red P or else from white P, which lies higher) and trigonal Se (space group P3_121)."}, {"methods": ["PBE+D3", "revPBE+D3", "r²SCAN+D3", "HSE06+D3"], "note": "D3's coefficients change steeply with this crystal's size, which may have given it a false cell, energy, modulus or magnetic order."}, {"methods": ["LAK", "r²SCAN+D3", "r²SCAN+D4", "SCAN", "B3LYP", "HSE06", "HSEsol", "PBE0", "r²SCAN0", "r²SCANh"], "note": "Its formation energy is from antiferromagnetic δ-Mn (space group Im-3m, not its usual form), black P (space group Cmce; measured enthalpies usually start from red P or else from white P, which lies higher) and trigonal Se (space group P3_121)."}]}}